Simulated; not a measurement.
{"formula": "ScHfAu2Ga2", "space_group": "P-6m2", "property": "surface energy and work function", "of": {"face": "(0 0 0 1)", "terminations": ["Au, with Ga at 0.39 Å beneath it as cut", "Sc, with Au at 1.51 Å beneath it as cut"]}, "method": {"name": "r²SCAN on a slab", "program": "dft", "known_error": "In our r²SCAN tests, work functions were 0.2 eV too low on average and up to 0.7 (37 faces of 16 crystals), and five elements' mean surface energies within 21% of measurement; compounds' are untested."}, "notes": ["The surface stress is rough: in our test on one face of a metal, it went from 0.8 to 1.9 N/m with the mesh and the thickness.", "The cut breaks 18.1 Sc–Au (2.94 Å), 18.1 Sc–Ga (3.16 Å), 6.0 Au–Au (3.02 Å) and 6.0 Sc–Hf (3.29 Å) bonds per nm², for the two new faces together.", "The slab's two sides differ, so its energy and stress are their means, and any pair of numbers is in the order of the terminations.", "The slab is bare and stoichiometric. A learned potential (PET-OMat) chose its cut and starting positions, from which r²SCAN relaxed it, with its middle held. A reconstruction may have been missed, and no other thickness was tried.", "The values leave out spin–orbit coupling."], "structure": {"cell": {"a": 4.371, "c": 6.578}, "sites": [["Sc", "1a", 0, 0, 0], ["Hf", "1b", 0, 0, 0.5], ["Au", "2h", "1/3", "2/3", 0.2296], ["Ga", "2i", "2/3", "1/3", 0.2891]], "relaxed_in": "r²SCAN", "starting_structure": "a calculated one from the Open Quantum Materials Database", "slab": {"atoms": 12, "thickness_A": 13.2, "surface_cell": {"a": 4.37, "b": 4.37, "gamma": 120.0}}}, "values": {"mean_surface_energy_J_per_m2": 1.28, "work_function_eV": [4.87, 2.54], "mean_tensile_surface_stress_averaged_over_directions_N_per_m": 0.2, "outer_atoms_move_out_from_slab_middle_A": [{"Au": -0.36}, {"Sc": -0.17}]}, "ground_state": {"method": "r²SCAN", "program": "dft", "energy_above_hull_meV_per_atom": 20, "magnetic_order": "none"}, "notes_on_the_results": {"notes": ["Another cut of this face gives 1.37 J/m²."]}, "run_times": {"this_property": ["The learned potential PET-OMat, first guess at the structure, which DFT may not use (6 atoms): 8 s on 4 vCPUs (AMD EPYC).", "The learned potential PET-OMat, screening and relaxations of candidate slabs, 3 runs (at most 112 atoms): from 53 s (1 face) to 4.2 min (12 faces) on 16 vCPUs (AMD EPYC), summing to 5.9 min.", "r²SCAN relaxation in a fixed cell, 5 runs (cell with vacuum): from 15 s (12 atoms, 81 k-points, 4 steps) to 87 s (48 atoms, 30 k-points, 8 steps) on 16 vCPUs, summing to 4.5 min.", "r²SCAN single point, 4 runs: from 66 s (12 atoms, 169 k-points, cell with vacuum) to 4.8 min (6 atoms, 2,106 k-points) on 4 vCPUs (Intel Xeon), summing to 9.9 min.", "r²SCAN single point, 6 runs: from 41 s (12 atoms, 1,040 k-points) to 3.6 min (30 atoms, 78 k-points, cell with vacuum) on 16 vCPUs, summing to 9.0 min.", "Together these used 5.8 vCPU-hours.", "These runs were for 5 cuts of its faces together."]}}